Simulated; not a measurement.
{"formula": "Y3Sc5", "space_group": "Pmm2", "property": "plasma frequency and Fermi velocity", "method": {"name": "r²SCAN", "program": "The DFT code and BoltzTraP2 26.3.1", "known_error": "In our tests on 28 metals, its plasma frequencies missed the measured ones by 13% in the median and were mostly too high, most of all in the magnets Fe and FeSn, at 1.7 and 2.6 times the measured."}, "notes": ["BoltzTraP2 interpolated the bands from 175 irreducible k-points. The sums over the Fermi surface are at 300 K, without spin–orbit coupling. The plasma frequency is Drude's, unscreened. All electrons are taken to have one mean free path λ, which isn't calculated. Correlations that make electrons heavier are left out.", "These are the figures of the magnetic order that is given, and can change much with that order.", "The remaining notes are on the crystal's structure and ground state.", "r²SCAN can give a metal moments that are too large, or that the real one lacks, and can choose the wrong order."], "structure": {"cell": {"a": 3.435, "b": 5.505, "c": 11.874}, "sites": [["Y", "1a", 0, 0, 0], ["Y", "1b", 0, 0.5, 0.1778], ["Y", "1c", 0.5, 0, 0.2739], ["Sc", "1a", 0, 0, 0.5197], ["Sc", "1b", 0, 0.5, 0.6798], ["Sc", "1c", 0.5, 0, 0.7527], ["Sc", "1d", 0.5, 0.5, 0.4416], ["Sc", "1d", 0.5, 0.5, 0.9145]], "relaxed_in": "r²SCAN", "starting_structure": "a calculated one from the Alexandria database"}, "values": {"plasma_frequency_eV": 2.63, "rms_fermi_velocity_1e5_m_per_s": 2.8, "resistivity_times_mean_free_path_1e-16_ohm_m2": 20.9, "lowest_plasma_frequency_eV": 1.85, "highest_plasma_frequency_eV": 3.27, "resistivity_times_mean_free_path_along_best_axis_1e-16_ohm_m2": 14.1, "resistivity_times_mean_free_path_along_worst_axis_1e-16_ohm_m2": 39.5, "spin_polarisation_of_current_percent": -6}, "ground_state": {"method": "r²SCAN", "program": "dft", "energy_above_hull_meV_per_atom": 43, "magnetic_order": "ferromagnetic"}, "notes_on_the_results": {"notes": ["The plasma frequency is 3.27 eV along b, 2.57 along a and 1.85 along c, with a root mean square of 2.63.", "The resistivity times λ is 14.1 × 10⁻¹⁶ Ω m² along b, 21.1 along a and 39.5 along c, with a harmonic mean of 20.9.", "The mean plasma frequency is 1.80 eV for the majority spin and 1.91 eV for the minority spin, which add in squares. In these sums the two spins have 0.45 and 0.50 states per eV and atom, with root-mean-square velocities of 2.78 and 2.82 × 10⁵ m/s. With one relaxation time, the current's spin polarisation is 6%, in favour of the minority spin."]}, "run_times": {"this_property": ["r²SCAN single point with band energies, 3 runs (8 atoms, 448 k-points, spin-polarised): from 34 s (bands at 70 k-points) to 56 s (bands at 320 k-points) on 16 vCPUs (AMD EPYC), summing to 2.1 min.", "BoltzTraP2, band interpolation and Boltzmann transport, 2 runs (8 atoms, 21 bands): 5 s (70 irreducible k-points) and 5 s (175 irreducible k-points) on 4 vCPUs (AMD EPYC).", "Together these used 35 vCPU-minutes."]}}